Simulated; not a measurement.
{"material": "amorphous SiO₂/largely crystalline HfO₂ with an oxide layer of 75% Lu and 25% Ba", "family": "dipole layers between amorphous silica and largely crystalline hafnia", "design": {"dopant": "Lu", "codopant": "Ba", "share": 25}, "added_cations_1e14_per_cm2": {"Ba": 1.81, "Lu": 5.44}, "method": "Learned potentials made this structure. NEP89 quenched the two films, and PET-MAD relaxed them, and then, with every mass set to 25 u, melted the middle of the stack at 5000 K, held it at 3200 K for 4.5 ps, cooled it to 1400 K in 9 ps and then to 100 K, and relaxed it. r²SCAN at 500 eV (PAW, Γ point, dipole correction) then relaxed it for up to 12 steps, towards 0.12 eV/Å. Atoms tagged 0 stayed where the potentials put them, and those tagged 2 moved as one body. The undoped stacks' and crystalline oxides' values were calculated beforehand in the DFT code, with the same PAW files. A threshold shift is the vacuum step of a blank, which is the same stack with a layer of HfO₂, less this stack's.", "check_against_measurements": "This method missed its check: for six elements, differences between mean shifts were 0.32 V off, where 0.25 was allowed and predicting no change gives 0.44. That supports a large change's direction, and not its size. The other quantities are unchecked. No measured shift was compared for Ba. No measured shift was compared for Lu.", "limits": "There is no silicon channel, gate metal or fixed charge, and the layer was put at the interface by hand. The potentials have no explicit long-range electrostatics. PET-MAD's energies favour large dipoles more than r²SCAN's do, so it probably exaggerates differences between layers. The slab's free faces can set its gap. The melt's height is fixed by an assumed volume for each oxide, which the added thickness mostly repeats.", "note": "This is one small glass. Its step scatters from glass to glass by 0.6 to 1.2 V, depending on the layer, so only the mean of many is a prediction. A state's shares are as the DFT code divides it among the atoms, and another division would give other shares.", "zero_of_the_shifts": "The blank only adds HfO₂ to HfO₂, which should shift nothing, yet its vacuum step lies 0.26 ± 0.05 V from that of the stack with no layer, for an unknown cause. So the zero of these shifts is unsure by about that much, and those from the blank were mostly more negative than the measured ones.", "threshold_shift_of_all_cells_V": {"mean": -0.548, "standard_error": 0.073, "cells": 128, "mean_from_the_stack_with_no_layer": -0.284}, "r2SCAN": {"vacuum_step_hafnia_less_silica_eV": 1.248, "slab_gap_eV": 3.971, "highest_filled_state_shares": {"Si": 0.0, "O": 0.95, "Hf": 0.05, "Lu": 0.0, "Ba": 0.0}, "lowest_empty_state_shares": {"Si": 0.12, "O": 0.63, "Hf": 0.16, "Lu": 0.04, "Ba": 0.05}, "threshold_shift_V": -1.644, "largest_force_left_eV_per_angstrom": 0.08, "dopants": {"Ba": {"effective_coordination_number": 6.38, "oxygen_bond_angstrom": 2.766, "share_of_its_oxygens_on_Si": 0.6, "share_of_its_oxygens_on_Hf": 0.47}, "Lu": {"effective_coordination_number": 5.66, "oxygen_bond_angstrom": 2.236, "share_of_its_oxygens_on_Si": 0.5, "share_of_its_oxygens_on_Hf": 0.68}}, "Si_O_Si_bridges": 41, "oxygens_on_one_Si": 14, "O_O_bonds": 0}, "structure_from_the_learned_potentials": {"cell_angstrom": [10.5, 10.5, 30.0], "elements": "Si O O Si Si Si Si O O Si Si O Si O O O O O O Si O O Si O O O O Si O Si O Si O O O O O O Si O O O Si O Si O Si Si O Si O Si Si O O Si O O O O O O O Si O Si O O O O O O O O O O Hf O O O O O O Hf Hf O Hf Hf Hf Hf O Hf O O Hf Hf Hf O O O O O O Hf Hf O O O O O O O Hf O O Hf O O O O O Hf O Hf O O O O O O O Hf O Hf O Hf Hf O O O Hf O Hf Hf Lu Ba O O Lu O O Lu O O Ba O O O Lu Lu Lu O O", "tags": "1110011111001010100011011001101010001010101110000111001010011011011101011112112112111111121112112111212211211121221112212111221212211211211122111111111111111111111", "positions_angstrom": [[1.351, 10.21, 12.407], [3.065, 5.152, 10.486], [4.66, 9.063, 12.487], [3.596, 3.694, 6.552], [5.059, 10.08, 8.372], [3.966, 3.718, 13.685], [2.104, 6.785, 16.557], [8.684, 0.857, 11.91], [9.285, 1.534, 14.447], [2.715, 5.756, 12.001], [6.963, 6.134, 8.139], [6.933, 4.547, 8.43], [9.249, 10.122, 11.026], [4.485, 0.013, 5.161], [4.869, 3.541, 12.304], [4.47, 0.942, 7.675], [2.54, 10.169, 11.345], [0.477, 1.61, 7.819], [4.698, 9.013, 7.224], [1.615, 8.083, 7.01], [1.03, 2.236, 15.464], [10.155, 5.754, 9.315], [4.222, 6.594, 6.504], [1.458, 6.695, 12.176], [8.414, 3.991, 10.424], [10.227, 4.294, 7.161], [6.672, 10.283, 8.538], [5.202, 7.573, 12.916], [4.852, 0.952, 11.787], [5.058, 1.201, 6.158], [10.418, 4.387, 11.876], [3.952, 9.093, 5.76], [9.888, 0.071, 9.625], [4.401, 7.62, 5.224], [2.312, 8.982, 5.801], [0.42, 6.954, 6.938], [1.53, 9.358, 13.775], [8.428, 6.353, 7.436], [3.001, 3.889, 9.445], [5.656, 6.439, 7.247], [0.014, 9.412, 11.812], [4.059, 3.789, 8.099], [4.142, 10.05, 11.331], [3.482, 2.579, 10.291], [7.381, 3.33, 9.374], [4.502, 2.638, 5.708], [7.608, 0.792, 7.639], [0.862, 3.185, 7.636], [8.03, 2.126, 8.511], [7.619, 7.436, 10.869], [3.549, 7.03, 15.935], [9.599, 5.104, 10.713], [9.959, 5.845, 7.677], [2.048, 3.235, 6.535], [8.147, 8.952, 10.89], [10.395, 0.1, 8.072], [6.988, 7.074, 9.439], [1.39, 3.783, 9.062], [3.802, 5.15, 5.903], [4.506, 9.662, 9.816], [5.856, 7.547, 14.352], [8.996, 0.065, 7.21], [4.88, 4.567, 14.643], [4.859, 2.449, 11.126], [0.916, 9.347, 7.811], [8.037, 1.056, 13.436], [6.15, 2.697, 10.211], [6.433, 7.176, 11.907], [6.688, 1.162, 6.323], [8.813, 6.429, 11.373], [2.917, 7.122, 7.419], [4.066, 6.492, 12.531], [3.67, 10.443, 20.727], [1.625, 3.299, 20.222], [0.067, 2.32, 17.981], [6.822, 0.3, 24.839], [9.511, 6.096, 16.07], [6.915, 2.19, 13.621], [8.752, 6.076, 23.199], [9.416, 3.364, 20.072], [9.536, 4.222, 15.027], [10.016, 4.036, 22.457], [2.1, 7.828, 17.82], [10.238, 0.115, 18.392], [2.407, 7.152, 19.712], [3.714, 0.308, 18.02], [2.846, 1.47, 19.412], [5.425, 6.517, 20.284], [0.148, 2.451, 21.448], [5.35, 5.876, 23.708], [1.228, 8.327, 20.604], [5.78, 2.282, 21.61], [7.176, 6.166, 19.172], [3.663, 9.468, 23.667], [5.532, 9.797, 20.065], [10.434, 6.038, 21.829], [7.689, 7.654, 22.492], [3.972, 2.526, 20.668], [1.939, 5.276, 17.165], [9.597, 9.255, 14.778], [6.734, 4.878, 24.682], [2.552, 4.433, 13.082], [0.454, 7.577, 22.963], [5.582, 9.919, 23.648], [8.303, 8.142, 18.987], [9.138, 7.454, 20.916], [7.496, 2.743, 22.749], [6.352, 6.073, 21.987], [7.514, 3.122, 17.469], [3.818, 7.496, 21.413], [2.074, 2.539, 22.583], [2.707, 2.834, 17.881], [2.826, 0.611, 22.411], [6.148, 7.947, 23.819], [8.764, 0.774, 17.069], [0.41, 0.167, 15.005], [3.756, 5.378, 19.895], [6.468, 0.332, 22.031], [4.708, 4.163, 22.685], [9.207, 9.94, 20.046], [3.596, 6.608, 24.21], [3.04, 4.119, 21.64], [0.776, 5.787, 19.751], [9.344, 2.706, 16.487], [8.631, 9.334, 23.11], [9.975, 0.868, 22.554], [3.481, 2.289, 14.247], [8.987, 2.463, 24.788], [9.842, 8.729, 17.925], [1.923, 5.702, 22.176], [4.543, 1.354, 23.235], [0.94, 4.127, 18.521], [5.987, 9.881, 16.119], [8.264, 0.992, 23.669], [3.467, 10.339, 15.317], [10.291, 9.348, 21.757], [8.389, 4.119, 23.884], [6.4, 3.782, 20.272], [1.046, 0.783, 20.115], [6.862, 9.462, 18.528], [2.546, 7.735, 22.966], [1.541, 9.666, 22.715], [7.901, 4.207, 19.153], [2.952, 1.512, 16.258], [0.092, 7.682, 13.479], [4.711, 4.595, 17.109], [8.089, 7.179, 16.917], [0.803, 6.934, 15.529], [6.564, 0.992, 17.567], [7.233, 10.203, 13.788], [0.943, 1.158, 12.954], [7.541, 8.572, 15.245], [6.61, 8.297, 20.841], [5.025, 1.958, 16.301], [7.192, 4.788, 13.385], [9.601, 4.688, 17.614], [1.192, 0.084, 16.855], [6.015, 1.201, 19.663], [4.122, 8.941, 16.859], [0.56, 3.221, 13.56], [5.31, 0.703, 14.471], [4.573, 8.029, 19.025], [8.801, 6.751, 14.324]]}, "structure_after_r2SCAN": {"cell_angstrom": [10.5, 10.5, 30.0], "elements": "Si O O Si Si Si Si O O Si Si O Si O O O O O O Si O O Si O O O O Si O Si O Si O O O O O O Si O O O Si O Si O Si Si O Si O Si Si O O Si O O O O O O O Si O Si O O O O O O O O O O Hf O O O O O O Hf Hf O Hf Hf Hf Hf O Hf O O Hf Hf Hf O O O O O O Hf Hf O O O O O O O Hf O O Hf O O O O O Hf O Hf O O O O O O O Hf O Hf O Hf Hf O O O Hf O Hf Hf Lu Ba O O Lu O O Lu O O Ba O O O Lu Lu Lu O O", "tags": "1110011111001010100011011001101010001010101110000111001010011011011101011112112112111111121112112111212211211121221112212111221212211211211122111111111111111111111", "positions_angstrom": [[1.404, 10.242, 12.394], [3.106, 5.145, 10.471], [4.712, 9.041, 12.46], [3.596, 3.694, 6.552], [5.059, 10.08, 8.372], [4.047, 3.736, 13.688], [2.301, 6.746, 16.487], [8.729, 0.877, 11.816], [9.36, 1.564, 14.326], [2.791, 5.758, 11.991], [6.963, 6.134, 8.139], [6.933, 4.547, 8.43], [9.301, 10.108, 11.01], [4.485, 0.013, 5.161], [4.899, 3.546, 12.281], [4.47, 0.942, 7.675], [2.579, 10.153, 11.32], [0.477, 1.61, 7.819], [4.698, 9.013, 7.224], [1.615, 8.083, 7.01], [1.071, 2.234, 15.447], [10.188, 5.767, 9.298], [4.222, 6.594, 6.504], [1.548, 6.718, 12.128], [8.453, 3.988, 10.398], [10.227, 4.294, 7.161], [6.672, 10.283, 8.538], [5.266, 7.566, 12.911], [4.884, 0.944, 11.758], [5.058, 1.201, 6.158], [10.486, 4.403, 11.832], [3.952, 9.093, 5.76], [9.931, 0.066, 9.614], [4.401, 7.62, 5.224], [2.312, 8.982, 5.801], [0.42, 6.954, 6.938], [1.599, 9.417, 13.768], [8.428, 6.353, 7.436], [3.007, 3.877, 9.451], [5.656, 6.439, 7.247], [0.07, 9.425, 11.804], [4.059, 3.789, 8.099], [4.18, 10.036, 11.327], [3.491, 2.565, 10.285], [7.392, 3.334, 9.376], [4.502, 2.638, 5.708], [7.608, 0.792, 7.639], [0.862, 3.185, 7.636], [8.03, 2.126, 8.511], [7.657, 7.434, 10.85], [3.7, 7.029, 15.79], [9.635, 5.104, 10.691], [9.959, 5.845, 7.677], [2.048, 3.235, 6.535], [8.203, 8.943, 10.844], [10.395, 0.1, 8.072], [6.992, 7.082, 9.427], [1.39, 3.783, 9.062], [3.802, 5.15, 5.903], [4.519, 9.638, 9.804], [5.957, 7.558, 14.329], [8.996, 0.065, 7.21], [4.991, 4.574, 14.625], [4.877, 2.446, 11.121], [0.916, 9.347, 7.811], [8.113, 1.083, 13.345], [6.156, 2.695, 10.19], [6.491, 7.176, 11.895], [6.688, 1.162, 6.323], [8.843, 6.419, 11.331], [2.917, 7.122, 7.419], [4.151, 6.473, 12.506], [3.993, 10.427, 20.656], [1.968, 3.279, 20.166], [0.289, 2.277, 17.985], [7.162, 0.269, 24.773], [9.679, 6.076, 16.01], [6.98, 2.207, 13.489], [9.092, 6.046, 23.133], [9.84, 3.532, 19.993], [9.668, 4.219, 14.957], [10.356, 4.005, 22.392], [2.363, 7.795, 17.749], [10.538, 0.086, 18.348], [2.732, 7.142, 19.64], [3.819, 0.25, 17.915], [3.16, 1.46, 19.358], [5.752, 6.498, 20.222], [0.516, 2.439, 21.417], [5.69, 5.846, 23.643], [1.57, 8.327, 20.525], [6.105, 2.249, 21.561], [7.503, 6.146, 19.12], [4.003, 9.437, 23.601], [5.844, 9.745, 19.996], [10.765, 6.0, 21.77], [8.029, 7.624, 22.427], [4.31, 2.51, 20.61], [2.162, 5.245, 17.109], [9.672, 9.224, 14.716], [7.074, 4.847, 24.617], [2.626, 4.457, 13.087], [0.794, 7.546, 22.897], [5.922, 9.888, 23.583], [8.605, 8.13, 18.95], [9.48, 7.43, 20.859], [7.836, 2.712, 22.684], [6.676, 6.056, 21.912], [7.778, 3.063, 17.455], [4.16, 7.473, 21.343], [2.414, 2.509, 22.518], [2.922, 2.8, 17.806], [3.166, 0.58, 22.346], [6.488, 7.916, 23.753], [9.108, 0.722, 16.897], [0.408, 0.179, 14.995], [4.094, 5.35, 19.828], [6.808, 0.301, 21.966], [5.048, 4.132, 22.62], [9.519, 9.926, 19.989], [3.936, 6.577, 24.145], [3.389, 4.104, 21.568], [1.114, 5.786, 19.703], [9.615, 2.705, 16.45], [8.971, 9.303, 23.044], [10.315, 0.837, 22.488], [3.563, 2.318, 14.27], [9.327, 2.433, 24.722], [10.131, 8.695, 17.865], [2.263, 5.672, 22.111], [4.883, 1.323, 23.17], [1.17, 4.104, 18.513], [6.191, 9.867, 16.099], [8.604, 0.961, 23.604], [3.682, 10.312, 15.229], [10.632, 9.317, 21.712], [8.729, 4.088, 23.818], [6.765, 3.734, 20.24], [1.364, 0.772, 20.044], [7.2, 9.468, 18.472], [2.886, 7.704, 22.901], [1.881, 9.636, 22.649], [8.22, 4.211, 19.098], [3.075, 1.438, 16.217], [0.209, 7.69, 13.469], [4.926, 4.458, 17.118], [8.29, 7.177, 16.86], [0.969, 6.91, 15.489], [6.861, 0.965, 17.493], [7.352, 10.214, 13.732], [1.011, 1.203, 12.879], [7.668, 8.547, 15.2], [6.953, 8.27, 20.762], [5.225, 1.911, 16.285], [7.298, 4.792, 13.385], [9.853, 4.673, 17.528], [1.404, 0.045, 16.728], [6.253, 1.157, 19.558], [4.31, 8.902, 16.765], [0.634, 3.237, 13.524], [5.463, 0.71, 14.462], [4.876, 8.026, 18.942], [8.944, 6.724, 14.264]]}, "run_times": ["melt and quench of 2 cells with the learned potential PET-MAD, 64 runs (163 atoms): 1,997 to 6,034 s each on 4 vCPUs (AMD EPYC, Intel Xeon).", "r²SCAN relaxation, 128 runs (163 atoms): 150 to 2,032 s each on 16 vCPUs (AMD EPYC, Intel Xeon).", "HSE06 single point, 4 runs (163 atoms): 460 to 1,134 s each on 16 vCPUs (AMD EPYC, Intel Xeon)."]}